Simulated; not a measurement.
{"formula": "CuSe2", "space_group": "Pa-3", "property": "barrier to an atom's migration", "of": {"atom": "Cu", "mechanism": "interstitial", "path": "the easiest"}, "method": {"name": "r²SCAN in a supercell, on paths from nudged elastic bands in the learned potential PET-MAD", "program": "The DFT code, with UPET 0.3.1 and ASE 3.30 for the paths"}, "notes": ["The barrier is the least energy, above the lowest form of one isolated interstitial, at which the hops that were found join into an endless path. The energy to make the interstitial, its binding to other defects, and zero-point motion are left out.", "The supercell has 48 atoms and repeats every 10.6 Å, with the crystal's lattice held. The interstitial is neutral, since the crystal is a metal.", "The potential's own values, the hops' lengths, the neighbours at the saddle and the size corrections come from structures that the learned potential PET-MAD relaxed and DFT didn't. The potential was trained on r²SCAN.", "Each energy has its own size correction, for the strain between the defect and its periodic copies, which the potential finds in a cell of 192 atoms.", "Fixed settings of the search for hops, unless a run says otherwise: BFGS relaxes the defect's forms to 0.015 eV/Å or for 150 steps, whichever comes first. A band starts with 5 to 9 images between its ends, and has springs of 1 eV/Å² and the improved tangent. FIRE moves it to 0.3 eV/Å or for 25 steps, and then, with its top image climbing and looser limits for the others, to 0.04 eV/Å or for 80 steps. A band that passes a resting place is split there. A top image that hasn't settled is then moved on its own, by BFGS. A hop is given up if its ends relax to other places, if over 0.12 eV/Å is left on its top image, or if an atom jumps over 2.2 Å between images. In a larger cell BFGS relaxes each form and saddle to 0.01 eV/Å or for 110 steps, with a saddle kept from moving along its band. Any band still running 120 minutes into the search is stopped, and so is any relaxation at 180 minutes.", "Fixed settings of DFT's correction of a hop: it takes up to 10 quasi-Newton steps, which start from the potential's force constants and move no atom over 0.2 Å. They end once the next is predicted to change the energy by under 0.02 eV, or 0.06 after the last that is allowed, and that change is added. A saddle whose first forces reach 0.15 eV/Å (rms) is also tested by a step off it.", "The remaining notes are on the crystal's structure and ground state.", "The measured crystal that matches it was made under high pressure, and may be only metastable at normal pressure.", "A real form can lie above another if it is made at high pressure or temperature. DFT can also misrank two forms, as r²SCAN puts rutile above anatase, and hcp Co above bcc."], "caution": "Some of these results are doubtful; see the notes after them.", "values": {"barrier_eV": 0.17, "path_crosses_the_crystal": "in all three directions", "hops_calculated_in_DFT": [{"between": "two like forms of the interstitial", "atoms_move_by_Å": [2.43, 1.26, 1.13], "saddle_above_the_lowest_form_eV": 0.17}], "neighbours_of_the_atom_that_moves_farthest": {"at_the_limiting_saddle": "4 Se at 2.25 to 2.46 Å and 2 Cu at 2.53 to 2.58 Å", "nearest_other_atom_there": "Se at 3.04 Å", "nearest_Se_there_had_they_not_moved": "1.94 to 2.34 Å"}, "size_correction_in_the_barrier_eV": -0.01, "by_the_learned_potential_alone": {"barrier_eV": 0.22, "energies_along_the_limiting_hop_without_size_correction_eV": [0.0, 0.03, 0.16, 0.23, 0.17, 0.06, 0.0], "limiting_hop_bows_by_Å": 0.4}}, "structure": {"cell": {"a": 6.132}, "sites": [["Cu", "4a", 0, 0, 0], ["Se", "8c", 0.39, 0.39, 0.39]], "relaxed_in": "r²SCAN", "starting_structure": "a measured one from the Crystallography Open Database"}, "ground_state": {"method": "r²SCAN", "program": "dft", "energy_above_hull_meV_per_atom": 6, "magnetic_order": "none"}, "notes_on_the_results": {"notes": ["As the potential relaxes it, without DFT, the interstitial is a pair of Cu atoms 2.39 Å apart, in place of one on a site of Cu.", "For the interstitial and the saddle, DFT's energy is that of a structure which the potential relaxed and DFT didn't, since DFT's forces on it were already small.", "On the potential's interstitial and saddle, r²SCAN found forces of 0.06 eV/Å (rms), so small that the energy to be gained by relaxing was only estimated.", "In the supercell the potential has 0.23 eV for the saddle that limits its own easiest path, and on the same structures, with no atom moved, a second potential, PET-OMat, has 0.08 eV.", "The search follows a limited number of forms and hops, and can miss a lower path. Of 9 candidate hops, all were followed to a saddle, and 7 of those proved to be several hops in a row.", "The remaining notes are on the crystal's structure and ground state.", "The crystal lies 6 meV per atom above another structure of this formula, a measured one (COD 4105298) in space group Pnnm."]}, "run_times": {"this_property": ["The learned potential PET-MAD, relaxations and nudged elastic bands for an interstitial's hops (49 atoms, at least 9 paths, minima and saddles relaxed again with 193 atoms): 5.1 min on 16 vCPUs (AMD EPYC).", "The learned potential PET-MAD, finite-difference Hessian to precondition DFT's steps, 2 runs (49 atoms): 43 to 45 s each on 4 vCPUs (AMD EPYC).", "r²SCAN single point, 2 runs (49 atoms, 4×4×4 k-mesh): 4.4 to 14 min each on 16 vCPUs (Intel Xeon).", "Together these used 6.3 vCPU-hours."]}}